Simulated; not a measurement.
{"formula": "La3InN", "space_group": "Pm-3m", "property": "orbital make-up of the electronic states", "method": {"name": "r²SCAN+rVV10, with Löwdin's projections of the states", "program": "our DFT code", "known_error": "In our tests on 61 crystals, our DFT code and VASP agreed within 0.05 eV on a centre and 1 point on a share nine times in ten, but another choice of orbitals often changes a share by 10 to 60% of itself, and typically moves a centre by 0.1 eV, or by 0.3 for an early metal's d and 0.7 for a metal's p."}, "notes": ["Our DFT code projects the states on free atoms' orbitals, made orthogonal by Löwdin's method, and our own script averages over energy, so counts and shares are approximate.", "A shell's centre is the mean energy of the middle 80% of its filled states, over all its element's atoms, and its marks are the means around their 10% and 90% points. Its count includes its share of the bonds, so a formally empty shell has one too.", "What a shell has below the lowest energy that is counted, as in the 2s bands of N, O and F, is left out, so its count can be short.", "Energies are from the Fermi level, and states are counted down to −12 eV, or −17 for In 5s. A shell may have gaps between its marks, so its centre is a mean and needn't be a level. Weight in a distant band can pull a mark far out, and the centre too.", "Densities of states are of both spins, and are converged to about 5%, except beside narrow peaks and in dips. Those at the Fermi level are averaged over about 0.1 eV, so beside a steep edge they take in its tail.", "The rest of the states lies in shells that aren't named, such as most elements' outer s, or in no orbital, as between the atoms. Most metals' empty p shells aren't projected on, so their neighbours' counts and shares take in part of that weight.", "The d shell of La is wide enough to take in part of the neighbours' states, so its weight in the filled states and at the Fermi level can be too high.", "The f shell of La is empty in the free atom, so its count is mixed in from other states, and its weight in the filled states and at the Fermi level depends much on the projection.", "These states are calculated without spin–orbit coupling, which would split In 5p."], "values": {"filled_shells": {"La 5d": {"electrons_per_atom": 1.9, "centre_eV": -1.7, "lower_mark_eV": -4.4, "upper_mark_eV": -0.3}, "La 4f": {"electrons_per_atom": 0.2, "centre_eV": -1.91, "lower_mark_eV": -3.7, "upper_mark_eV": -0.4}, "In 5s": {"electrons_per_atom": 1.2, "centre_eV": -5.13, "lower_mark_eV": -5.5, "upper_mark_eV": -4.5}, "In 5p": {"electrons_per_atom": 2.3, "centre_eV": -1.13, "lower_mark_eV": -1.9, "upper_mark_eV": -0.5}, "N 2p": {"electrons_per_atom": 3.9, "centre_eV": -3.01, "lower_mark_eV": -4.0, "upper_mark_eV": -2.0}}, "states_at_the_fermi_level_per_eV_per_atom": 0.44, "mean_states_per_eV_per_atom_in_ranges_from_the_fermi_level": {"−1.5 to 0 eV": 0.74, "−0.3 to 0 eV": 0.46, "0 to 0.3 eV": 0.43, "0 to 1.5 eV": 0.98}, "shares_at_the_fermi_level_percent": {"La 5d": 80, "La 4f": 7, "In 5p": 7, "N 2p": 2, "the rest": 4}, "states_at_the_fermi_level_per_eV_per_atom_of_its_element": {"La 5d": 0.59, "La 4f": 0.055, "In 5s": 0.002, "In 5p": 0.16, "N 2p": 0.036}}, "structure": {"cell": {"a": 5.118}, "sites": [["La", "3c", 0, 0.5, 0.5], ["In", "1a", 0, 0, 0], ["N", "1b", 0.5, 0.5, 0.5]], "relaxed_in": "r²SCAN+rVV10", "starting_structure": "a measured one from the Crystallography Open Database"}, "ground_state": {"method": "r²SCAN+rVV10", "program": "our DFT code", "energy_above_hull_meV_per_atom": 0, "magnetic_order": "none"}, "notes_on_the_results": {"notes": ["Within 1.5 eV of the Fermi level the density of states, per eV and atom and averaged over about 0.1 eV, is highest (1.91) at +1.35 eV. Within 1.5 eV of the Fermi level it is lowest (0.42) at +0.10 eV."]}, "run_times": {"this_property": ["Our DFT code, r²SCAN+rVV10 single point with density of states (5 atoms, 7×7×7 k-mesh, 13×13×13 k-mesh for the density of states): 16 s on 4 vCPUs (AMD EPYC)."]}}